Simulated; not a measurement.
{"material": "amorphous SiO₂/largely crystalline HfO₂ with an oxide layer of 75% C and 25% La", "family": "dipole layers between amorphous silica and largely crystalline hafnia", "design": {"dopant": "La", "codopant": "C", "share": 75}, "added_cations_1e14_per_cm2": {"C": 5.44, "La": 1.81}, "method": "Learned potentials made this structure. NEP89 quenched the two films, and PET-MAD relaxed them, and then, with every mass set to 25 u, melted the middle of the stack at 5000 K, held it at 3200 K for 4.5 ps, cooled it to 1400 K in 9 ps and then to 100 K, and relaxed it. r²SCAN at 500 eV (PAW, Γ point, dipole correction) then relaxed it for up to 12 steps, towards 0.12 eV/Å. Atoms tagged 0 stayed where the potentials put them, and those tagged 2 moved as one body. The undoped stacks' and crystalline oxides' values were calculated beforehand in the DFT code, with the same PAW files. A threshold shift is the vacuum step of a blank, which is the same stack with a layer of HfO₂, less this stack's. In trials with C alone, no chain of bonds joined the silica to the hafnia in 12 of 16 cells. The shift of such a cell is that of two separate faces with the oxide between them, and not of a bonded gate stack. About half of the carbon was free CO₂.", "check_against_measurements": "This method missed its check: for six elements, differences between mean shifts were 0.32 V off, where 0.25 was allowed and predicting no change gives 0.44. That supports a large change's direction, and not its size. The other quantities are unchecked.", "limits": "There is no silicon channel, gate metal or fixed charge, and the layer was put at the interface by hand. The potentials have no explicit long-range electrostatics. PET-MAD's energies favour large dipoles more than r²SCAN's do, so it probably exaggerates differences between layers. The slab's free faces can set its gap. The melt's height is fixed by an assumed volume for each oxide, which the added thickness mostly repeats.", "note": "This is one small glass. Its step scatters from glass to glass by 0.6 to 1.2 V, depending on the layer, so only the mean of many is a prediction. A state's shares are as the DFT code divides it among the atoms, and another division would give other shares.", "zero_of_the_shifts": "The blank only adds HfO₂ to HfO₂, which should shift nothing, yet its vacuum step lies 0.26 ± 0.05 V from that of the stack with no layer, for an unknown cause. So the zero of these shifts is unsure by about that much, and those from the blank were mostly more negative than the measured ones.", "r2SCAN": {"vacuum_step_hafnia_less_silica_eV": -0.167, "slab_gap_eV": 3.405, "highest_filled_state_shares": {"O": 0.95, "Si": 0.0, "Hf": 0.05, "La": 0.0, "C": 0.0}, "lowest_empty_state_shares": {"O": 0.43, "Si": 0.0, "Hf": 0.57, "La": 0.0, "C": 0.0}, "threshold_shift_V": -1.757, "largest_force_left_eV_per_angstrom": 0.699, "dopants": {"C": {"effective_coordination_number": 2.31, "oxygen_bond_angstrom": 1.2, "share_of_its_oxygens_on_Si": 0.0, "share_of_its_oxygens_on_Hf": 0.29}, "La": {"effective_coordination_number": 5.22, "oxygen_bond_angstrom": 2.408, "share_of_its_oxygens_on_Si": 0.1, "share_of_its_oxygens_on_Hf": 0.5}}, "Si_O_Si_bridges": 47, "oxygens_on_one_Si": 2, "O_O_bonds": 0}, "structure_from_the_learned_potentials": {"cell_angstrom": [10.5, 10.5, 30.0], "elements": "O O O O O Si O Si O O O O Si O Si O Si O Si O O O O Si O Si Si Si O Si O O O Si O Si Si O Si Si O O Si O O Si O Si O O O O O O O Si Si O O O O Si O O O O O O Si O O Si O O O O Hf O Hf Hf Hf Hf O O O O O O O Hf O O O O O O Hf O Hf Hf O O O O O O Hf O O O O Hf O Hf O O O Hf O Hf O O O O Hf O O O O O Hf Hf Hf O O Hf Hf O O Hf O Hf Hf Hf O O O La O O O O O O O C O O C La C C C C O O O", "tags": "11101000101010011001111111101001000111111101001000110011101000000100001011211122222121222121112122121111212211212121222222112212221211111211211211111111111111111111111", "positions_angstrom": [[4.01, 2.001, 10.021], [2.284, 7.798, 9.881], [6.041, 5.706, 11.512], [7.817, 4.798, 7.956], [0.2, 4.161, 12.031], [1.522, 1.25, 6.205], [5.402, 3.393, 7.699], [4.64, 0.647, 6.336], [6.387, 10.319, 12.904], [2.52, 8.545, 5.385], [4.185, 4.774, 9.731], [1.077, 5.396, 6.685], [4.387, 0.559, 9.376], [9.558, 6.74, 7.917], [8.636, 4.002, 6.799], [9.59, 0.918, 9.384], [3.433, 7.553, 12.767], [3.071, 0.876, 6.091], [10.462, 2.067, 8.558], [4.459, 8.694, 12.226], [7.942, 2.67, 16.484], [7.726, 6.778, 9.856], [4.145, 0.924, 12.393], [9.948, 5.419, 11.358], [10.43, 1.458, 11.789], [1.193, 8.097, 11.058], [5.085, 10.151, 11.979], [1.106, 8.886, 6.102], [10.307, 8.24, 19.891], [4.436, 5.568, 5.704], [0.708, 10.421, 5.642], [0.729, 2.888, 9.745], [4.964, 9.688, 5.702], [10.241, 6.297, 6.497], [1.336, 2.779, 5.599], [7.744, 9.42, 12.834], [4.573, 5.087, 11.276], [8.642, 10.119, 11.677], [3.763, 2.296, 11.607], [9.882, 0.228, 10.86], [0.218, 6.824, 11.23], [9.552, 4.948, 9.866], [2.011, 4.146, 6.232], [0.43, 9.486, 10.716], [1.316, 8.785, 7.729], [4.153, 4.334, 8.183], [0.22, 7.46, 14.651], [5.995, 3.208, 6.174], [0.04, 7.7, 5.719], [4.352, 5.691, 7.324], [8.563, 5.705, 12.169], [7.288, 7.97, 12.236], [7.597, 3.036, 6.069], [9.241, 5.176, 5.83], [3.019, 10.205, 9.289], [0.757, 2.784, 11.353], [7.38, 6.586, 11.445], [9.753, 3.099, 7.54], [3.547, 6.157, 11.911], [5.626, 4.54, 5.309], [3.855, 8.33, 7.624], [4.02, 8.399, 5.994], [4.667, 7.1, 5.258], [5.421, 1.825, 5.57], [1.115, 1.322, 7.75], [5.412, 10.315, 10.393], [2.792, 3.655, 7.585], [5.012, 0.698, 7.92], [2.661, 8.774, 8.646], [3.067, 4.83, 5.19], [4.586, 3.632, 12.027], [8.626, 5.834, 8.885], [5.758, 4.827, 16.38], [6.124, 5.89, 21.084], [2.279, 2.051, 24.809], [2.069, 1.595, 16.767], [2.83, 6.835, 19.543], [6.216, 3.198, 19.896], [7.528, 8.448, 24.382], [2.277, 5.862, 23.287], [0.528, 8.449, 24.385], [0.528, 3.198, 24.384], [7.529, 6.975, 22.994], [2.432, 8.776, 19.281], [0.528, 9.7, 22.8], [1.967, 8.206, 12.474], [0.529, 1.727, 22.994], [5.779, 7.303, 24.808], [0.529, 4.45, 22.802], [7.634, 4.618, 20.686], [9.276, 9.742, 24.755], [4.118, 0.624, 19.086], [9.426, 8.91, 17.163], [2.076, 5.94, 21.108], [9.277, 2.051, 24.808], [9.259, 5.802, 21.125], [4.029, 8.448, 24.385], [7.527, 1.726, 22.994], [6.16, 7.204, 19.421], [5.777, 5.862, 23.286], [4.398, 6.066, 18.44], [0.532, 2.878, 19.082], [4.479, 7.88, 20.324], [0.664, 0.429, 18.844], [2.278, 7.302, 24.81], [7.428, 2.633, 11.512], [5.777, 0.613, 23.284], [9.278, 7.301, 24.81], [5.667, 0.303, 21.114], [7.127, 0.589, 16.311], [4.026, 4.448, 22.803], [8.992, 8.662, 21.251], [7.528, 9.699, 22.798], [0.601, 4.322, 20.667], [4.026, 9.698, 22.801], [7.151, 5.419, 18.725], [2.276, 9.743, 24.758], [2.277, 0.613, 23.285], [0.528, 6.976, 22.995], [9.278, 0.613, 23.283], [5.778, 2.052, 24.809], [5.777, 4.494, 24.76], [3.646, 7.244, 14.311], [6.232, 8.345, 17.654], [7.528, 3.198, 24.385], [4.028, 1.726, 22.995], [7.26, 7.141, 15.6], [4.028, 6.975, 22.998], [7.526, 4.449, 22.801], [2.275, 4.493, 24.761], [6.045, 1.288, 19.438], [9.278, 5.862, 23.285], [0.569, 9.046, 18.344], [1.188, 5.408, 18.863], [2.148, 3.187, 20.963], [3.856, 9.828, 20.636], [5.292, 4.163, 18.212], [9.277, 4.491, 24.758], [2.371, 0.546, 21.093], [7.739, 9.035, 16.264], [5.778, 9.744, 24.758], [2.348, 1.953, 19.478], [9.593, 1.485, 19.693], [4.028, 3.198, 24.386], [10.171, 5.713, 17.241], [1.432, 7.098, 17.564], [0.955, 3.27, 15.621], [4.931, 7.016, 16.086], [9.298, 0.159, 21.151], [7.631, 3.336, 13.711], [7.906, 0.964, 18.891], [1.356, 9.191, 15.694], [8.312, 9.351, 14.33], [9.187, 3.198, 20.716], [5.98, 2.151, 17.407], [7.065, 1.802, 16.711], [7.494, 8.415, 20.151], [2.235, 2.62, 11.938], [4.438, 0.63, 15.284], [8.044, 5.107, 16.145], [1.511, 2.438, 16.196], [0.697, 6.038, 17.846], [0.789, 8.324, 15.152], [7.526, 2.987, 12.606], [3.615, 3.263, 18.548], [4.47, 9.981, 15.47], [4.391, 1.766, 15.094]]}, "structure_after_r2SCAN": {"cell_angstrom": [10.5, 10.5, 30.0], "elements": "O O O O O Si O Si O O O O Si O Si O Si O Si O O O O Si O Si Si Si O Si O O O Si O Si Si O Si Si O O Si O O Si O Si O O O O O O O Si Si O O O O Si O O O O O O Si O O Si O O O O Hf O Hf Hf Hf Hf O O O O O O O Hf O O O O O O Hf O Hf Hf O O O O O O Hf O O O O Hf O Hf O O O Hf O Hf O O O O Hf O O O O O Hf Hf Hf O O Hf Hf O O Hf O Hf Hf Hf O O O La O O O O O O O C O O C La C C C C O O O", "tags": "11101000101010011001111111101001000111111101001000110011101000000100001011211122222121222121112122121111212211212121222222112212221211111211211211111111111111111111111", "positions_angstrom": [[3.994, 2.001, 10.025], [2.291, 7.782, 9.864], [6.054, 5.682, 11.501], [7.817, 4.798, 7.956], [0.154, 4.111, 12.029], [1.522, 1.25, 6.205], [5.402, 3.393, 7.699], [4.64, 0.647, 6.336], [6.413, 10.301, 12.915], [2.52, 8.545, 5.385], [4.18, 4.768, 9.728], [1.077, 5.396, 6.685], [4.392, 0.563, 9.382], [9.558, 6.74, 7.917], [8.636, 4.002, 6.799], [9.59, 0.91, 9.35], [3.456, 7.56, 12.756], [3.071, 0.876, 6.091], [10.462, 2.067, 8.558], [4.459, 8.719, 12.206], [8.256, 2.516, 16.187], [7.716, 6.777, 9.834], [4.173, 0.947, 12.41], [9.955, 5.395, 11.349], [10.458, 1.392, 11.761], [1.205, 8.072, 11.048], [5.105, 10.169, 11.991], [1.106, 8.886, 6.102], [10.583, 8.2, 19.654], [4.436, 5.568, 5.704], [0.708, 10.421, 5.642], [0.727, 2.879, 9.748], [4.964, 9.688, 5.702], [10.241, 6.297, 6.497], [1.336, 2.779, 5.599], [7.774, 9.413, 12.758], [4.576, 5.089, 11.268], [8.581, 10.114, 11.539], [3.761, 2.298, 11.614], [9.876, 0.195, 10.81], [0.267, 6.772, 11.227], [9.552, 4.942, 9.853], [2.011, 4.146, 6.232], [0.407, 9.437, 10.689], [1.316, 8.785, 7.729], [4.153, 4.334, 8.183], [0.402, 7.251, 14.615], [5.995, 3.208, 6.174], [0.04, 7.7, 5.719], [4.352, 5.691, 7.324], [8.574, 5.724, 12.139], [7.254, 7.976, 12.176], [7.597, 3.036, 6.069], [9.241, 5.176, 5.83], [3.027, 10.199, 9.296], [0.749, 2.747, 11.355], [7.378, 6.584, 11.421], [9.753, 3.099, 7.54], [3.559, 6.179, 11.868], [5.626, 4.54, 5.309], [3.855, 8.33, 7.624], [4.02, 8.399, 5.994], [4.667, 7.1, 5.258], [5.421, 1.825, 5.57], [1.115, 1.322, 7.75], [5.427, 10.341, 10.4], [2.792, 3.655, 7.585], [5.012, 0.698, 7.92], [2.661, 8.774, 8.646], [3.067, 4.83, 5.19], [4.58, 3.64, 12.024], [8.626, 5.834, 8.885], [6.03, 4.741, 16.189], [6.464, 5.804, 20.869], [2.618, 1.971, 24.583], [1.397, 1.826, 15.876], [3.149, 6.775, 19.346], [6.486, 3.108, 19.683], [7.868, 8.369, 24.156], [2.616, 5.782, 23.06], [0.868, 8.37, 24.158], [0.868, 3.118, 24.158], [7.868, 6.896, 22.768], [2.717, 8.709, 19.111], [0.867, 9.62, 22.573], [1.988, 8.211, 12.452], [0.868, 1.647, 22.768], [6.119, 7.224, 24.582], [0.868, 4.37, 22.575], [7.959, 4.504, 20.466], [9.616, 9.663, 24.529], [4.454, 0.517, 18.839], [9.702, 8.851, 16.989], [2.392, 5.88, 20.893], [9.617, 1.971, 24.582], [9.582, 5.702, 20.885], [4.368, 8.369, 24.159], [7.867, 1.646, 22.768], [6.479, 7.094, 19.235], [6.117, 5.782, 23.06], [4.697, 5.965, 18.243], [0.844, 2.826, 18.86], [4.798, 7.804, 20.098], [1.011, 0.388, 18.564], [2.617, 7.222, 24.584], [7.538, 2.731, 11.599], [6.116, 0.533, 23.057], [9.617, 7.222, 24.583], [6.0, 0.238, 20.891], [7.342, 0.468, 16.115], [4.365, 4.368, 22.577], [9.292, 8.588, 21.048], [7.867, 9.62, 22.572], [0.92, 4.247, 20.445], [4.366, 9.619, 22.574], [7.465, 5.311, 18.5], [2.615, 9.664, 24.532], [2.617, 0.534, 23.058], [0.868, 6.897, 22.769], [9.618, 0.534, 23.057], [6.117, 1.973, 24.582], [6.117, 4.414, 24.534], [3.692, 7.217, 14.278], [6.508, 8.254, 17.471], [7.867, 3.118, 24.158], [4.368, 1.646, 22.769], [7.534, 7.057, 15.43], [4.367, 6.895, 22.772], [7.865, 4.369, 22.575], [2.614, 4.413, 24.535], [6.36, 1.199, 19.216], [9.618, 5.783, 23.059], [0.885, 8.984, 18.125], [1.551, 5.326, 18.647], [2.49, 3.133, 20.715], [4.182, 9.758, 20.42], [5.543, 4.055, 17.999], [9.617, 4.412, 24.531], [2.703, 0.474, 20.862], [8.002, 8.942, 16.133], [6.118, 9.664, 24.531], [2.647, 1.879, 19.255], [9.912, 1.393, 19.457], [4.368, 3.118, 24.159], [10.401, 5.728, 17.194], [1.729, 7.046, 17.371], [0.185, 3.689, 15.192], [5.209, 6.902, 15.92], [9.632, 0.08, 20.916], [7.403, 3.625, 13.736], [8.23, 0.885, 18.66], [1.538, 9.094, 15.459], [8.491, 9.313, 14.17], [9.489, 3.092, 20.482], [6.31, 2.101, 17.192], [7.349, 1.699, 16.473], [7.796, 8.33, 19.949], [2.231, 2.622, 11.942], [4.486, 0.342, 15.454], [8.347, 5.03, 16.048], [0.788, 2.744, 15.538], [0.992, 5.999, 17.698], [0.968, 8.169, 15.025], [7.47, 3.18, 12.663], [3.876, 3.116, 18.203], [4.646, 9.692, 15.591], [4.304, 1.471, 15.3]]}, "run_times": ["melt and quench of 2 cells with the learned potential PET-MAD, 64 runs (167 atoms): 2,798 to 6,594 s each on 4 vCPUs (AMD EPYC, Intel Xeon).", "r²SCAN relaxation, 121 runs (167 atoms): 194 to 1,022 s each on 16 vCPUs (AMD EPYC, Intel Xeon).", "HSE06 single point, 4 runs (167 atoms): 457 to 934 s each on 16 vCPUs (AMD EPYC, Intel Xeon)."]}